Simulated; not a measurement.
{"material": "NbTe₂ on O-terminated diamond(001)", "family": "contacts to diamond", "design": {"semiconductor": "diamond", "face": "(001)", "contact": "NbTe2", "termination": "O"}, "name": "NbTe₂ on O-terminated diamond(001)", "semiconductor": "diamond", "semiconductor_face": "(001)", "contact": "NbTe2", "contact_structure": "relaxed from COD 2310357", "contact_space_group": "C2/m", "spin": "none, so any magnetic order is left out", "terminating_element": "O", "segregated_element": null, "method": "Periodic cells of alternating semiconductor and contact, each with two interfaces and its own orientation of the contact, which takes the strain. The learned potential PET-MAD chose each cell's endings and arrangement. Our DFT code then relaxed all but the semiconductor's middle in r²SCAN (PAW, 480 eV). A barrier joins r²SCAN's Fermi level to the bulk's HSE06 band edges through the electrostatic potential in that middle, with spin–orbit coupling in the valence edge. It and the interface energy are means of the cell's two interfaces. The interface energy is against the bulk semiconductor and the strained contact, whose strain energy is the learned potential's, at the chemical potentials given, which are in the middle of any range that is left free, and against the pure element for any added atoms. That with no reservoir has each cell at the potentials that favour it least, of those that the two crystals allow. A relaxation has settled once its forces are under 0.12 eV/Å and the next step promises under 0.03 eV, or once they are under 0.35 eV/Å and two steps have gained under 0.03 eV.", "check_against_measurements": {"summary": "This method failed its comparison with measurements on such contacts. Against published hole barriers of 38 contacts on bare or terminated diamond, it was 0.62 eV off (root mean square), and 0.31 eV too high on average. The difference between two contacts or terminations was 0.66 eV off, which ties with the 0.67 eV of predicting none. Compounds and interface energies are unchecked. That comparison came before terminated faces were made to keep their order, and a rerun of most of those cases was no better. The calculated gap is 5.30 eV, against a measured 5.47 (as quoted by Baumann and Nemanich, Journal of Applied Physics 83, 2072, 1998). So these values are this method's, and aren't known to be a real contact's.", "properties": {}}, "notes": ["with one cell, the barrier is that of the arrangement found, and another search could give a different one", "the interface energy includes the added atoms' binding, against their own gas or crystal, so it can be negative", "every interface is clean and at 0 K; the search lets the outer 3 to 4 Å of each crystal mix, which for a reactive metal can take up most or all of the contact, as that may be only 11 Å thick", "the search is short and can miss the lowest arrangement, and the barriers have no image lowering or band bending", "the k-mesh is shifted to leave out the zone's centre, so states at a band's very edge aren't sampled; a negative barrier means that the Fermi level lies in the band, and its size is rough", "VASP supplied the band edges' small steps from the k-mesh to the true extrema, and the spin–orbit shift", "each face has one terminating atom for each of its outer atoms, and the search favoured arrangements that keep that layer on it under the contact"], "caution": "Some of these results are doubtful; see the notes after them.", "electron_barrier_eV": 2.06, "hole_barrier_eV": 3.23, "hse06_band_gap_eV": 5.3, "interface_energy_J_per_m2": -1.17, "interface_energy_with_no_reservoir_J_per_m2": -1.17, "values_are": "means over the cells", "cells_without_a_result": 0, "barrier_standard_error_eV": 0.52, "barrier_standard_error_is": "from the 0.52 eV by which such a contact's cells usually scatter", "chemical_potentials_against_the_elements_eV": {"C": 0.0, "Nb": -0.81, "Te": -0.4}, "cells": [{"contact_face": "(001)", "contact_strains_percent": [5.6, -3.0], "area_angstrom2": 57.1, "formula": "C180Nb14O18Te28", "electron_barrier_eV": 2.06, "hole_barrier_eV": 3.23, "interface_energy_J_per_m2": -1.17, "rough_electron_barriers_at_the_semiconductors_upper_and_lower_faces_from_the_field_in_its_middle_eV": [2.2, 1.92], "k_mesh": [4, 4, 1], "largest_force_eV_per_angstrom": 0.193, "relaxation_settled": false, "thickest_mixed_layer_angstrom": 0.0, "contact_atoms": 42, "contact_atoms_over_3.6_angstrom_from_the_semiconductors": 40, "structure_from_the_learned_potential": {"lattice_angstrom": [[-7.553, 0.0, 0.0], [-2.518, -7.553, 0.0], [2.139, 3.772, 43.528]], "species": ["Te", "Te", "Nb", "Nb", "Nb", "Nb", "Te", "Te", "Te", "Te", "O", "O", "O", "O", "O", "O", "O", "O", "O", "C", "C", "C", "C", "C", "C", "C", "C", "C", "C", "C", "C", "C", "C", "C", "C", "C", "C", "C", "C", "C", "C", "C", "C", "C", "C", "C", "C", "C", "C", "C", "C", "C", "C", "C", "C", "C", "C", "C", "C", "C", "C", "C", "C", "C", "C", "C", "C", "C", "C", "C", "C", "C", "C", "C", "C", "C", "C", "C", "C", "C", "C", "C", "C", "C", "C", "C", "C", "C", "C", "C", "C", "C", "C", "C", "C", "C", "C", "C", "C", "C", "C", "C", "C", "C", "C", "C", "C", "C", "C", "C", "C", "C", "C", "C", "C", "C", "C", "C", "C", "C", "C", "C", "C", "C", "C", "C", "C", "C", "C", "C", "C", "C", "C", "C", "C", "C", "C", "C", "C", "C", "C", "C", "C", "C", "C", "C", "C", "C", "C", "C", "C", "C", "C", "C", "C", "C", "C", "C", "C", "C", "C", "C", "C", "C", "C", "C", "C", "C", "C", "C", "C", "C", "C", "C", "C", "C", "C", "C", "C", "C", "C", "C", "C", "C", "C", "C", "C", "C", "C", "C", "C", "C", "C", "C", "C", "C", "C", "C", "C", "O", "O", "O", "O", "O", "O", "O", "O", "O", "Nb", "Nb", "Te", "Te", "Te", "Te", "Nb", "Nb", "Te", "Te", "Te", "Te", "Te", "Te", "Te", "Te", "Nb", "Nb", "Te", "Te", "Nb", "Nb", "Te", "Te", "Nb", "Nb", "Te", "Te", "Te", "Te", "Te", "Te"], "cartesian_positions_angstrom": [[-7.552, -6.167, -14.779], [-3.787, -6.336, -14.814], [-5.517, -4.173, -14.524], [-2.054, -4.184, -14.543], [-7.572, -5.583, -12.178], [-3.756, -5.525, -12.229], [-5.684, -3.479, -11.854], [-1.87, -3.457, -11.869], [-9.462, -7.259, -11.187], [-5.661, -7.227, -11.179], [-3.774, -2.513, -7.921], [-6.294, -2.508, -7.921], [-3.771, 0.005, -7.908], [-6.298, -5.022, -7.912], [-1.256, -2.508, -7.917], [-3.78, -5.028, -7.913], [-8.807, -7.552, -7.91], [-8.813, -5.034, -7.908], [-3.77, -7.548, -7.924], [-5.038, -2.517, -7.104], [-7.554, -2.511, -7.1], [-2.526, -5.033, -7.096], [-2.519, -7.553, -7.099], [-2.518, -2.514, -7.102], [-5.04, -5.034, -7.096], [-7.552, -7.556, -7.092], [-5.029, -7.552, -7.098], [-7.557, -5.035, -7.09], [-7.55, -1.255, -6.229], [-2.516, -1.256, -6.229], [-5.037, -1.262, -6.226], [-5.032, -3.774, -6.231], [-7.556, -3.77, -6.233], [-5.034, -6.294, -6.229], [-2.519, -3.773, -6.231], [-7.554, -6.297, -6.227], [-2.514, -6.294, -6.232], [-6.296, -1.264, -5.336], [-1.256, -1.259, -5.341], [-3.776, -1.258, -5.34], [-6.294, -6.292, -5.339], [-8.813, -3.774, -5.341], [-6.296, -3.778, -5.346], [-8.812, -6.294, -5.337], [-3.776, -3.776, -5.339], [-3.773, -6.296, -5.341], [-6.294, -0.001, -4.45], [-6.294, -2.523, -4.449], [-3.777, -2.516, -4.451], [-8.812, -5.034, -4.451], [-1.259, -2.517, -4.45], [-3.776, 0.001, -4.45], [-3.776, -5.037, -4.451], [-6.294, -5.033, -4.449], [-1.259, -0.001, -4.449], [-2.518, -5.036, -3.561], [-2.518, -2.518, -3.561], [-7.553, -5.036, -3.561], [-7.553, -2.518, -3.561], [-7.553, 0.0, -3.561], [-5.036, -5.036, -3.561], [-5.036, -2.518, -3.561], [-5.036, 0.0, -3.561], [-2.518, 0.0, -3.561], [-2.518, -3.777, -2.67], [-2.518, -1.259, -2.67], [-7.553, -3.777, -2.67], [-7.553, -1.259, -2.67], [-2.518, -6.294, -2.67], [-5.036, -3.777, -2.67], [-5.036, -1.259, -2.67], [-7.553, -6.294, -2.67], [-5.036, -6.294, -2.67], [-8.812, -6.294, -1.78], [-1.259, -3.777, -1.78], [-6.294, -6.294, -1.78], [-6.294, -3.777, -1.78], [-6.294, -1.259, -1.78], [-3.777, -6.294, -1.78], [-3.777, -3.777, -1.78], [-3.777, -1.259, -1.78], [-1.259, -1.259, -1.78], [-8.812, -5.036, -0.89], [-1.259, -2.518, -0.89], [-6.294, -5.036, -0.89], [-6.294, -2.518, -0.89], [-6.294, 0.0, -0.89], [-3.777, -5.036, -0.89], [-3.777, -2.518, -0.89], [-3.777, 0.0, -0.89], [-1.259, 0.0, -0.89], [-7.553, -7.553, 0.0], [-7.553, -5.036, 0.0], [-5.036, -7.553, 0.0], [-5.036, -5.036, 0.0], [-5.036, -2.518, 0.0], [-2.518, -7.553, 0.0], [-2.518, -5.036, 0.0], [-2.518, -2.518, 0.0], [-7.553, -2.518, 0.0], [-7.553, -6.294, 0.89], [-7.553, -3.777, 0.89], [-5.036, -6.294, 0.89], [-5.036, -3.777, 0.89], [-5.036, -1.259, 0.89], [-2.518, -6.294, 0.89], [-2.518, -3.777, 0.89], [-2.518, -1.259, 0.89], [-7.553, -1.259, 0.89], [-3.777, -1.259, 1.78], [-6.294, -6.294, 1.78], [-1.259, -1.259, 1.78], [-3.777, -6.294, 1.78], [-3.777, -3.777, 1.78], [-6.294, -1.259, 1.78], [-8.812, -6.294, 1.78], [-8.812, -3.777, 1.78], [-6.294, -3.777, 1.78], [-6.294, -7.553, 2.67], [-6.294, -5.036, 2.67], [-3.777, -7.553, 2.67], [-3.777, -5.036, 2.67], [-3.777, -2.518, 2.67], [-8.812, -7.553, 2.67], [-8.812, -5.036, 2.67], [-1.259, -2.518, 2.67], [-6.294, -2.518, 2.67], [-2.518, -2.518, 3.561], [-2.518, 0.0, 3.561], [-7.553, -2.518, 3.561], [-2.518, -7.553, 3.561], [-2.518, -5.036, 3.561], [-5.036, -2.518, 3.561], [-7.553, -7.553, 3.561], [-7.553, -5.036, 3.561], [-5.036, -5.036, 3.561], [-5.034, -1.26, 4.447], [-5.034, -3.778, 4.449], [-2.516, -1.26, 4.45], [-2.514, -3.777, 4.447], [-7.552, -6.293, 4.447], [-7.552, -3.777, 4.449], [-7.55, -1.259, 4.449], [-5.031, -6.292, 4.447], [-2.515, -6.293, 4.45], [-3.775, -1.263, 5.333], [-6.293, -1.26, 5.336], [-6.294, -3.776, 5.332], [-3.769, -3.781, 5.336], [-1.255, -1.256, 5.34], [-6.29, -6.292, 5.331], [-1.26, -3.774, 5.34], [-8.81, -6.291, 5.334], [-3.774, -6.296, 5.34], [-3.773, -2.528, 6.219], [-6.296, -2.526, 6.22], [-6.292, 0.003, 6.22], [-6.292, -7.554, 6.214], [-6.294, -5.028, 6.22], [-3.77, -7.552, 6.232], [-1.257, -2.512, 6.233], [-8.814, -5.03, 6.226], [-3.778, -5.04, 6.234], [-5.035, -2.536, 7.091], [-7.549, -7.553, 7.088], [-7.553, -5.022, 7.101], [-2.518, -2.515, 7.121], [-5.037, -7.55, 7.111], [-7.548, -2.515, 7.125], [-10.061, -7.55, 7.124], [-5.042, -5.04, 7.124], [-2.516, -5.039, 7.128], [-5.027, -1.297, 7.944], [-7.554, -6.264, 7.96], [-2.534, -1.24, 8.004], [-5.056, -6.308, 8.012], [-7.552, -3.767, 8.017], [-2.515, -3.775, 8.013], [-5.036, -3.781, 8.014], [-7.533, -1.247, 8.014], [-2.501, -6.308, 8.025], [-3.816, -1.26, 8.868], [-6.237, -1.26, 8.878], [-6.341, -6.292, 8.887], [-1.26, -1.249, 8.896], [-3.792, -6.293, 8.905], [-3.774, -3.785, 8.91], [-8.808, -3.773, 8.916], [-8.766, -6.294, 8.902], [-6.292, -3.779, 8.92], [-3.766, -7.542, 9.712], [-6.706, -7.556, 9.709], [-5.865, -0.014, 9.728], [-3.753, -2.502, 9.736], [-1.301, -2.493, 9.748], [-6.281, -2.494, 9.756], [-6.305, -5.052, 9.771], [-3.784, -5.052, 9.773], [-8.806, -5.047, 9.771], [-2.501, -2.457, 10.564], [-7.527, -2.43, 10.61], [-5.033, -5.091, 10.597], [-2.516, -5.09, 10.593], [-4.995, -2.446, 10.601], [-7.554, -5.053, 10.601], [-3.646, -7.523, 10.938], [-3.746, -0.043, 10.996], [-6.199, -0.093, 11.07], [-7.628, -0.886, 12.437], [-4.774, -0.846, 12.44], [-7.958, -3.161, 13.962], [-4.251, -3.089, 14.054], [-2.393, -0.102, 13.987], [-8.749, -6.98, 14.239], [-6.245, -2.232, 16.099], [-2.19, -2.256, 16.107], [-7.95, -4.25, 17.143], [-4.229, -4.102, 17.138], [-4.192, -0.407, 16.878], [-0.473, -0.274, 16.96], [-6.057, -2.082, 19.143], [-2.224, -2.208, 19.146], [-6.019, -6.176, 19.958], [-2.285, -6.017, 19.967], [-7.826, -4.133, 20.053], [-4.262, -4.09, 20.045], [-7.904, -3.047, 22.478], [-4.137, -2.907, 22.455], [-2.402, -5.097, 22.676], [-5.921, -5.086, 22.666], [-5.445, 0.419, 22.816], [-1.669, 0.284, 22.843], [-8.053, -6.151, 25.28], [-4.057, -6.158, 25.286], [-2.279, -4.075, 25.362], [-6.041, -4.227, 25.382], [-7.319, -0.644, 26.052], [-3.545, -0.511, 26.083], [-7.935, -6.096, 28.236], [-4.142, -5.91, 28.276]]}, "structure_relaxed_in_r2scan": {"lattice_angstrom": [[-7.553, 0.0, 0.0], [-2.518, -7.553, 0.0], [2.181, 4.296, 43.715]], "species": ["Te", "Te", "Nb", "Nb", "Nb", "Nb", "Te", "Te", "Te", "Te", "O", "O", "O", "O", "O", "O", "O", "O", "O", "C", "C", "C", "C", "C", "C", "C", "C", "C", "C", "C", "C", "C", "C", "C", "C", "C", "C", "C", "C", "C", "C", "C", "C", "C", "C", "C", "C", "C", "C", "C", "C", "C", "C", "C", "C", "C", "C", "C", "C", "C", "C", "C", "C", "C", "C", "C", "C", "C", "C", "C", "C", "C", "C", "C", "C", "C", "C", "C", "C", "C", "C", "C", "C", "C", "C", "C", "C", "C", "C", "C", "C", "C", "C", "C", "C", "C", "C", "C", "C", "C", "C", "C", "C", "C", "C", "C", "C", "C", "C", "C", "C", "C", "C", "C", "C", "C", "C", "C", "C", "C", "C", "C", "C", "C", "C", "C", "C", "C", "C", "C", "C", "C", "C", "C", "C", "C", "C", "C", "C", "C", "C", "C", "C", "C", "C", "C", "C", "C", "C", "C", "C", "C", "C", "C", "C", "C", "C", "C", "C", "C", "C", "C", "C", "C", "C", "C", "C", "C", "C", "C", "C", "C", "C", "C", "C", "C", "C", "C", "C", "C", "C", "C", "C", "C", "C", "C", "C", "C", "C", "C", "C", "C", "C", "C", "C", "C", "C", "C", "C", "O", "O", "O", "O", "O", "O", "O", "O", "O", "Nb", "Nb", "Te", "Te", "Te", "Te", "Nb", "Nb", "Te", "Te", "Te", "Te", "Te", "Te", "Te", "Te", "Nb", "Nb", "Te", "Te", "Nb", "Nb", "Te", "Te", "Nb", "Nb", "Te", "Te", "Te", "Te", "Te", "Te"], "cartesian_positions_angstrom": [[-7.568, -6.232, -14.98], [-3.8, -6.231, -15.031], [-5.611, -4.095, -14.847], [-1.916, -4.18, -14.764], [-7.636, -5.446, -12.417], [-3.748, -5.307, -12.481], [-5.716, -3.353, -12.155], [-1.882, -3.28, -12.12], [-9.496, -7.18, -11.482], [-5.68, -7.15, -11.557], [-3.777, -2.516, -7.918], [-6.293, -2.519, -7.92], [-3.777, 0.001, -7.918], [-6.296, -5.035, -7.922], [-1.258, -2.517, -7.918], [-3.779, -5.037, -7.918], [-8.808, -7.554, -7.916], [-8.811, -5.035, -7.917], [-3.776, -7.552, -7.917], [-5.035, -2.518, -7.107], [-7.551, -2.519, -7.107], [-2.518, -5.036, -7.108], [-2.515, -7.554, -7.108], [-2.517, -2.517, -7.107], [-5.038, -5.036, -7.108], [-7.551, -7.555, -7.104], [-5.036, -7.553, -7.107], [-7.552, -5.037, -7.106], [-7.554, -1.26, -6.237], [-2.517, -1.259, -6.236], [-5.035, -1.26, -6.234], [-5.036, -3.777, -6.237], [-7.554, -3.778, -6.236], [-5.034, -6.294, -6.236], [-2.517, -3.777, -6.237], [-7.553, -6.295, -6.235], [-2.518, -6.295, -6.237], [-6.295, -1.26, -5.345], [-1.259, -1.259, -5.344], [-3.776, -1.26, -5.344], [-6.294, -6.294, -5.345], [-8.812, -3.777, -5.344], [-6.295, -3.777, -5.345], [-8.812, -6.295, -5.345], [-3.777, -3.777, -5.347], [-3.776, -6.295, -5.345], [-6.294, -0.001, -4.454], [-6.294, -2.518, -4.454], [-3.776, -2.519, -4.454], [-8.812, -5.036, -4.454], [-1.259, -2.518, -4.453], [-3.776, -0.0, -4.454], [-3.776, -5.035, -4.454], [-6.294, -5.036, -4.454], [-1.259, -0.0, -4.453], [-2.518, -5.036, -3.561], [-2.518, -2.518, -3.561], [-7.553, -5.036, -3.561], [-7.553, -2.518, -3.561], [-7.553, 0.0, -3.561], [-5.036, -5.036, -3.561], [-5.036, -2.518, -3.561], [-5.036, 0.0, -3.561], [-2.518, 0.0, -3.561], [-2.518, -3.777, -2.67], [-2.518, -1.259, -2.67], [-7.553, -3.777, -2.67], [-7.553, -1.259, -2.67], [-2.518, -6.294, -2.67], [-5.036, -3.777, -2.67], [-5.036, -1.259, -2.67], [-7.553, -6.294, -2.67], [-5.036, -6.294, -2.67], [-8.812, -6.294, -1.78], [-1.259, -3.777, -1.78], [-6.294, -6.294, -1.78], [-6.294, -3.777, -1.78], [-6.294, -1.259, -1.78], [-3.777, -6.294, -1.78], [-3.777, -3.777, -1.78], [-3.777, -1.259, -1.78], [-1.259, -1.259, -1.78], [-8.812, -5.036, -0.89], [-1.259, -2.518, -0.89], [-6.294, -5.036, -0.89], [-6.294, -2.518, -0.89], [-6.294, 0.0, -0.89], [-3.777, -5.036, -0.89], [-3.777, -2.518, -0.89], [-3.777, 0.0, -0.89], [-1.259, 0.0, -0.89], [-7.553, -7.553, 0.0], [-7.553, -5.036, 0.0], [-5.036, -7.553, 0.0], [-5.036, -5.036, 0.0], [-5.036, -2.518, 0.0], [-2.518, -7.553, 0.0], [-2.518, -5.036, 0.0], [-2.518, -2.518, 0.0], [-7.553, -2.518, 0.0], [-7.553, -6.294, 0.89], [-7.553, -3.777, 0.89], [-5.036, -6.294, 0.89], [-5.036, -3.777, 0.89], [-5.036, -1.259, 0.89], [-2.518, -6.294, 0.89], [-2.518, -3.777, 0.89], [-2.518, -1.259, 0.89], [-7.553, -1.259, 0.89], [-3.777, -1.259, 1.78], [-6.294, -6.294, 1.78], [-1.259, -1.259, 1.78], [-3.777, -6.294, 1.78], [-3.777, -3.777, 1.78], [-6.294, -1.259, 1.78], [-8.812, -6.294, 1.78], [-8.812, -3.777, 1.78], [-6.294, -3.777, 1.78], [-6.294, -7.553, 2.67], [-6.294, -5.036, 2.67], [-3.777, -7.553, 2.67], [-3.777, -5.036, 2.67], [-3.777, -2.518, 2.67], [-8.812, -7.553, 2.67], [-8.812, -5.036, 2.67], [-1.259, -2.518, 2.67], [-6.294, -2.518, 2.67], [-2.518, -2.518, 3.561], [-2.518, 0.0, 3.561], [-7.553, -2.518, 3.561], [-2.518, -7.553, 3.561], [-2.518, -5.036, 3.561], [-5.036, -2.518, 3.561], [-7.553, -7.553, 3.561], [-7.553, -5.036, 3.561], [-5.036, -5.036, 3.561], [-5.036, -1.26, 4.451], [-5.035, -3.778, 4.449], [-2.518, -1.26, 4.452], [-2.516, -3.777, 4.45], [-7.554, -6.294, 4.451], [-7.555, -3.777, 4.45], [-7.554, -1.26, 4.452], [-5.035, -6.294, 4.451], [-2.518, -6.294, 4.452], [-3.776, -1.262, 5.34], [-6.296, -1.26, 5.34], [-6.295, -3.779, 5.334], [-3.773, -3.782, 5.339], [-1.259, -1.259, 5.346], [-6.293, -6.293, 5.338], [-1.262, -3.775, 5.342], [-8.814, -6.294, 5.34], [-3.776, -6.296, 5.346], [-3.774, -2.529, 6.226], [-6.297, -2.527, 6.222], [-6.296, 0.0, 6.228], [-6.294, -7.553, 6.226], [-6.295, -5.031, 6.226], [-3.777, -7.554, 6.241], [-1.261, -2.516, 6.239], [-8.814, -5.03, 6.228], [-3.777, -5.04, 6.242], [-5.037, -2.535, 7.101], [-7.554, -7.554, 7.104], [-7.555, -5.024, 7.107], [-2.523, -2.516, 7.131], [-5.04, -7.555, 7.13], [-7.548, -2.514, 7.13], [-10.066, -7.554, 7.134], [-5.044, -5.044, 7.132], [-2.511, -5.041, 7.136], [-5.034, -1.295, 7.964], [-7.556, -6.265, 7.975], [-2.532, -1.25, 8.022], [-5.052, -6.309, 8.028], [-7.551, -3.773, 8.02], [-2.516, -3.777, 8.025], [-5.038, -3.783, 8.019], [-7.54, -1.252, 8.028], [-2.507, -6.308, 8.036], [-3.817, -1.26, 8.886], [-6.25, -1.258, 8.896], [-6.337, -6.297, 8.898], [-1.263, -1.245, 8.917], [-3.784, -6.312, 8.928], [-3.778, -3.785, 8.922], [-8.807, -3.775, 8.924], [-8.774, -6.302, 8.916], [-6.294, -3.778, 8.924], [-3.774, -7.558, 9.745], [-6.701, -7.557, 9.741], [-5.875, -0.015, 9.755], [-3.769, -2.503, 9.761], [-1.28, -2.496, 9.766], [-6.284, -2.499, 9.769], [-6.305, -5.055, 9.778], [-3.779, -5.061, 9.783], [-8.801, -5.052, 9.784], [-2.518, -2.473, 10.576], [-7.535, -2.435, 10.604], [-5.042, -5.092, 10.585], [-2.506, -5.1, 10.602], [-5.027, -2.476, 10.608], [-7.554, -5.062, 10.612], [-3.734, -7.576, 11.017], [-3.739, -0.012, 11.001], [-6.196, -0.088, 11.092], [-7.664, -0.562, 12.546], [-4.759, -0.602, 12.585], [-8.023, -2.868, 13.952], [-4.3, -2.914, 13.953], [-2.428, 0.418, 14.061], [-8.732, -6.723, 14.362], [-6.136, -1.863, 16.006], [-2.394, -1.904, 16.008], [-8.022, -3.78, 17.068], [-4.253, -3.802, 17.065], [-4.209, 0.034, 16.884], [-0.527, 0.02, 16.884], [-6.07, -1.691, 19.096], [-2.299, -1.683, 19.114], [-6.083, -5.626, 19.911], [-2.301, -5.626, 19.906], [-7.977, -3.649, 19.988], [-4.208, -3.658, 19.987], [-7.932, -2.513, 22.42], [-4.154, -2.518, 22.422], [-2.278, -4.628, 22.634], [-6.052, -4.635, 22.646], [-5.435, 0.837, 22.766], [-1.657, 0.838, 22.771], [-7.916, -5.596, 25.212], [-4.126, -5.618, 25.229], [-2.261, -3.618, 25.343], [-6.029, -3.624, 25.352], [-7.287, -0.048, 26.027], [-3.527, -0.071, 25.994], [-7.908, -5.437, 28.188], [-4.094, -5.394, 28.216]]}}], "notes_on_the_results": {"notes": ["the relaxation of cell 1 stopped before it had settled, so those values aren't a fully relaxed interface's"]}, "run_times": ["structure search with the learned potential PET-MAD (240 atoms): 1,657 s on 16 vCPUs (AMD EPYC).", "r²SCAN relaxation in our DFT code (240 atoms): 1,048 s on 16 vCPUs (AMD EPYC).", "r²SCAN single point in our DFT code (240 atoms): 1,943 s on 16 vCPUs (Intel Xeon)."]}